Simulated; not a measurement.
{"formula": "SrCa5O6", "space_group": "C2/m", "property": "point defect", "of": {"defect": "interstitial Ca"}, "method": {"name": "DD-RSH-CAM supercell at one k-point, with the atoms held where r²SCAN left them after a search in PBEsol, and corrected for its size", "program": "VASP 6.6.1, with our DFT code for the band gap and the permittivities, and pydefect 0.10.1 for the correction", "known_error": "This sort of defect wasn't checked systematically, but donors' levels deeper than 0.1 eV were 0.4 eV from measured ones on average, and anion vacancies' 0.2 eV."}, "notes": ["Charges from +2 to 0 were calculated, in a supercell of 60 atoms whose images lie 9.7 Å apart. There, at one mean-value k-point, away from Γ, VASP relaxed seven defect structures with PBEsol, and then, with r²SCAN, the best at each charge that the defect held. A relaxation stops, often at its first step in the second functional, once it is predicted to gain under 4 meV more in the first or 8 meV in the second, and that gain is counted. One that runs out of steps may have up to 50 meV left. The size correction (after Kumagai and Oba) uses a static permittivity of 15.3 to 15.6 by axis.", "VASP then ran DD-RSH-CAM on four of the defect's structures and on the perfect cell, with the atoms held. Those are the states that were stable in r²SCAN or might become so, and the hybrid hasn't tested any other charge. The valence-band top is the perfect cell's highest level, moved by r²SCAN's step from its k-point to the true top, and the gap of 6.9 eV is DD-RSH-CAM's by our DFT code. DD-RSH-CAM's share of exact exchange falls from 100% at short range to 28% at long range, which is the inverse of the crystal's electronic permittivity, and is half way between at 0.3 Å.", "Only its likeliest places were calculated, so a lower one may have been missed.", "The remaining notes are on the crystal's structure and ground state.", "The gap in r²SCAN is typically 20 to 30% too narrow, by our tests."], "caution": "Some of these results are doubtful; see the notes after them.", "values": {"stable_charges": null, "transition_levels": null}, "structure": {"cell": {"a": 5.954, "b": 10.314, "c": 5.949, "beta": 109.48}, "sites": [["Sr", "2a", 0, 0, 0], ["Ca", "2d", 0, 0.5, 0.5], ["Ca", "4g", 0, 0.3334, 0], ["Ca", "4h", 0, 0.1683, 0.5], ["O", "4i", 0.2582, 0, 0.7435], ["O", "8j", 0.2433, 0.3281, 0.7462]], "relaxed_in": "r²SCAN", "starting_structure": "a calculated one from the Alexandria database"}, "ground_state": {"method": "r²SCAN", "program": "our DFT code", "energy_above_hull_meV_per_atom": 19, "magnetic_order": "none"}, "notes_on_the_results": {"notes": ["Its levels in DD-RSH-CAM aren't settled, since at a charge of 0 a carrier has a wide orbital, which in so small a cell gains up to 0.5 eV too much by exchange with itself.", "Counting from the valence-band top, the study from r²SCAN's energies, in HSE06's gap of 5.2 eV, has (+2/+1) shallow, about 0.13 eV from the conduction-band bottom by a hydrogen-like model; (+1/0) shallow, about 0.032 eV from the conduction-band bottom by a hydrogen-like model.", "These further numbers aren't settled. By DD-RSH-CAM's own states, at +2, +1 and 0, (+2/0) lies 0.52 eV below the conduction-band bottom. The energy of so spread an electron depends on the cell. At its one k-point, the perfect crystal's lowest empty level lies 0.35 eV above the conduction-band bottom, and the electron gains up to 0.53 eV by exchange with itself."]}, "run_times": {"this_property": ["Our DFT code, r²SCAN DFPT permittivity and Born charges with their ground state (12 atoms, 60 k-points, further k-points of its own for the field's response): 12 s on 16 vCPUs (AMD EPYC).", "Our DFT code, RPA@r²SCAN dielectric matrix at one q-point with its ground state (12 atoms, 3 k-points, 718 empty bands, 150 eV screening cutoff): 13 s on 16 vCPUs (AMD EPYC).", "Our DFT code, DD-RSH-CAM single point (12 atoms, 36 k-points): 33 s on 16 vCPUs (AMD EPYC).", "Our DFT code, DD-RSH-CAM's screened stand-in single point with band energies (12 atoms, 36 k-points, bands at 1 k-point): 40 s on 16 vCPUs (AMD EPYC).", "Our DFT code, r²SCAN single point (12 atoms, 60 k-points): 9 s on 4 vCPUs (AMD EPYC).", "Our DFT code, HSE06 single point with band energies (12 atoms, 36 k-points, bands at 1 k-point): 34 s on 16 vCPUs (AMD EPYC).", "Our DFT code, r²SCAN single point with band energies (12 atoms, 5×5×5 k-mesh, bands at 4 k-points): 13 s on 4 vCPUs (AMD EPYC).", "Our DFT code, r²SCAN DFPT Γ-point phonons, permittivity and Born charges with their ground state (12 atoms, 60 k-points, further k-points of its own for the field's response): 26 s on 16 vCPUs (AMD EPYC).", "pydefect, finite-size charge corrections, 10 runs: 2 to 3 s each on 4 vCPUs (AMD EPYC), summing to 29 s.", "Its runs, timed or not, include those on the perfect crystal, and the semilocal search for the defect's structures."]}}